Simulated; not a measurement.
{"pair": "V–Zn", "atomic_numbers": [23, 30], "series": ["Short-range repulsion between V and another atom", "Short-range repulsion between Zn and another atom"], "about": "The energy of two neutral atoms as they're pushed together, over that of the separate atoms in the same method. It sets how an ion scatters and slows in plasma etching, sputtering and implantation. Each value is that of the lowest electronic state found with the nuclei at rest. A real collision can be too fast to stay in that state, and can eject electrons, and in a solid the neighbours change the last few eV.", "method": "All-electron calculations in PySCF, spin-unrestricted, with scalar relativity (spin-free X2C), Gaussian nuclei, density fitting and no spin–orbit coupling. The basis is Dyall's uncontracted all-electron triple-zeta one, to which we added even-tempered diffuse functions, and d and f functions in its gaps. It has no counterpoise correction. Of the functionals, r²SCAN is the main one, and only ωB97M-V has a term for dispersion.", "search": "At each distance r²SCAN searched the spins and the numbers of filled σ, π, δ and φ orbitals, in the like double-zeta basis, with real orbitals and the symmetry C2v. It moved one electron at a time, tried the neighbouring distances' configurations and orbitals, and tried opposite spins on the two atoms. The other methods ranked up to twelve of its configurations within 2 eV of its lowest, in that basis. Its own lowest few and each of theirs were then run in the triple-zeta basis, where each method gives its lowest. They all start from r²SCAN's orbitals, so they can miss a state that it puts higher or lacks, as where Hartree–Fock would part the two spins further, or slide into another of the same symmetry. No solution's stability was tested, so one may be a saddle point, and too high. For each free atom, up to eight within 2 eV were run in every method. A d-block atom was also run from every high-spin filling of its s and d orbitals, and of their hybrids. Under about 100 eV, Hartree–Fock then made a like search of its own for the pair, and gives the lower of its two results. MP2 and CCSD(T) weren't run on that search's states.", "correlated_methods": "CCSD(T) is unrestricted MP2 in the triple-zeta basis, plus the difference between CCSD(T) and MP2 in the double-zeta one, without its highest empty orbitals. For the pair it's the lowest over the configurations that are lowest in r²SCAN, ωB97M-V or MP2. A run with an amplitude over 0.6 has broken down, and isn't counted, for the pair or for an atom. CCSD(T) also needs the same Hartree–Fock determinant in both bases. So under 100 eV it isn't given where a jump in the difference between their MP2 correlation energies suggests otherwise, as at about 0.2% of points. MP2 and CCSD(T) correlate the outer 33 of the 53 electrons, and are given only at distances where a gap still lies between those and the rest. In MP2 tests of four heavy pairs that freeze shallow shells, that raised the repulsion by up to 4% at 20 to 110 eV, and by up to 16% at a few eV.", "formulas": "ZBL, Kr–C and Molière aren't calculations of this pair. They're the general screened Coulomb formulas that simulators of sputtering and implantation use, with the last two on Firsov's screening length, as in SDTrimSP's manual (Mutzke et al., report IPP 2019-02).", "numerical_checks": "A sample of 89 pairs was searched again, about twice as widely. Atoms with open d shells are the hardest to search, and there is one such atom in 39 of those pairs, and two in 14. Of the sample's 1845 distances, the second search was over 0.05 eV lower at 5 (at worst by 0.08 eV, for Mg–La at 2.2 Å, or 4% of its energy of 2.11 eV), and the first at 4 (at worst by 0.12 eV, for Br–Zr at 2 Å, or 7.1% of its energy of -1.67 eV). At 24 test geometries of 12 pairs, a much finer grid, exact integrals on the same density, and dropping fewer nearly dependent functions each moved r²SCAN's repulsion by at most 0.004 eV, and at most 0.7%.", "lab_check": "This sort of pair hasn't been checked against measurements, which we have only for pairs of noble gases. Pairs of noble gases missed our check against 26 curves of 14 pairs, which were fitted to the scattering of fast beams between 1954 and 1974, and mostly come from one review (Leonas, Sov. Phys. Usp. 15, 266 (1973)). At the middles of those curves, from 0.4 to 78 eV, r²SCAN's closest approach is off by a mean 5.4% (the mark was 5%, the signed mean is +3.7% and the worst 13%), CCSD(T)'s by 5.4% and the ZBL formula's by 9.7%. In its changes between pairs, of a mean 0.61 Å, r²SCAN is off by 21% (the mark was a third), with the right sign in 219 of the 222 over 0.1 Å.", "doubts": ["CCSD(T) puts the free V atom's configuration that is lowest in r²SCAN 0.3 eV over another. So the two methods' curves end in unlike atoms, and r²SCAN's last few eV are less sure, as are the formulas' errors against them.", "Some of these results are doubtful; see the notes after them."], "free_atoms_in_r²SCAN": {"V": {"spin": 5, "highest_filled_level_eV": -2.8, "spin_in_other_methods": {"ωB97M-V": 3, "Hartree–Fock": 3, "CCSD(T)": 3}}, "Zn": {"spin": 0, "highest_filled_level_eV": -6.22}}, "energies_eV": [{"distance_Å": 0.25, "r²SCAN": 7524.8, "LDA": 7508.4, "PBE0": 7521.1, "ωB97M-V": 7525.4, "Hartree–Fock": 7527.7, "MP2": 7528.7, "CCSD(T)": 7528.0, "ZBL": 7586.4, "Kr–C": 7650.4, "Molière": 7588.3}, {"distance_Å": 0.3, "r²SCAN": 4861.1, "LDA": 4847.5, "PBE0": 4858.5, "ωB97M-V": 4861.9, "Hartree–Fock": 4864.6, "MP2": 4864.1, "CCSD(T)": 4863.6, "ZBL": 4951.0, "Kr–C": 5045.0, "Molière": 5158.6}, {"distance_Å": 0.35, "r²SCAN": 3319.3, "LDA": 3307.6, "PBE0": 3317.2, "ωB97M-V": 3320.2, "Hartree–Fock": 3322.7, "MP2": 3322.4, "CCSD(T)": 3321.8, "ZBL": 3370.2, "Kr–C": 3462.7, "Molière": 3671.1}, {"distance_Å": 0.4, "r²SCAN": 2367.3, "LDA": 2357.6, "PBE0": 2365.8, "ωB97M-V": 2368.4, "Hartree–Fock": 2371.2, "MP2": 2370.7, "CCSD(T)": 2370.2, "ZBL": 2371.0, "Kr–C": 2450.0, "Molière": 2699.2}, {"distance_Å": 0.45, "r²SCAN": 1661.2, "LDA": 1653.6, "PBE0": 1659.7, "ωB97M-V": 1661.7, "Hartree–Fock": 1662.9, "MP2": 1662.7, "CCSD(T)": 1662.2, "ZBL": 1713.0, "Kr–C": 1776.0, "Molière": 2032.3}, {"distance_Å": 0.5, "r²SCAN": 1167.0, "LDA": 1161.1, "PBE0": 1166.1, "ωB97M-V": 1167.8, "Hartree–Fock": 1167.9, "MP2": 1168.1, "CCSD(T)": 1167.8, "ZBL": 1264.8, "Kr–C": 1313.5, "Molière": 1557.5}, {"distance_Å": 0.6, "r²SCAN": 614.1, "LDA": 610.2, "PBE0": 613.9, "ωB97M-V": 615.1, "Hartree–Fock": 614.6, "MP2": 614.8, "CCSD(T)": 614.9, "ZBL": 726.0, "Kr–C": 754.2, "Molière": 949.6}, {"distance_Å": 0.7, "r²SCAN": 351.3, "LDA": 348.4, "PBE0": 351.3, "ωB97M-V": 352.3, "Hartree–Fock": 353.2, "MP2": 351.8, "CCSD(T)": 352.2, "ZBL": 439.0, "Kr–C": 455.7, "Molière": 599.0}, {"distance_Å": 0.8, "r²SCAN": 214.3, "LDA": 212.0, "PBE0": 214.6, "ωB97M-V": 215.3, "Hartree–Fock": 217.4, "MP2": 214.7, "CCSD(T)": 215.5, "ZBL": 275.9, "Kr–C": 286.2, "Molière": 386.6}, {"distance_Å": 0.9, "r²SCAN": 135.1, "LDA": 132.9, "PBE0": 135.6, "ωB97M-V": 136.1, "Hartree–Fock": 139.4, "MP2": 135.3, "CCSD(T)": 136.5, "ZBL": 178.6, "Kr–C": 185.1, "Molière": 253.8}, {"distance_Å": 1.0, "r²SCAN": 86.2, "LDA": 84.09, "PBE0": 86.9, "ωB97M-V": 87.21, "Hartree–Fock": 91.29, "MP2": 86.23, "CCSD(T)": 87.67, "ZBL": 118.5, "Kr–C": 122.6, "Molière": 168.7}, {"distance_Å": 1.1, "r²SCAN": 55.13, "LDA": 53.24, "PBE0": 55.91, "ωB97M-V": 56.29, "Hartree–Fock": 60.03, "MP2": 55.06, "CCSD(T)": 56.48, "ZBL": 80.24, "Kr–C": 82.58, "Molière": 113.3}, {"distance_Å": 1.2, "r²SCAN": 35.57, "LDA": 33.88, "PBE0": 36.34, "ωB97M-V": 36.67, "Hartree–Fock": 40.03, "MP2": 35.86, "CCSD(T)": 36.8, "ZBL": 55.31, "Kr–C": 56.42, "Molière": 76.75}, {"distance_Å": 1.3, "r²SCAN": 23.32, "LDA": 21.79, "PBE0": 24.07, "ωB97M-V": 24.36, "Hartree–Fock": 27.29, "MP2": 23.89, "CCSD(T)": 24.48, "ZBL": 38.75, "Kr–C": 38.97, "Molière": 52.35}, {"distance_Å": 1.4, "r²SCAN": 15.49, "LDA": 14.1, "PBE0": 16.21, "ωB97M-V": 16.48, "Hartree–Fock": 19.08, "MP2": 16.24, "CCSD(T)": 16.59, "ZBL": 27.55, "Kr–C": 27.16, "Molière": 35.91}, {"distance_Å": 1.5, "r²SCAN": 10.36, "LDA": 9.097, "PBE0": 11.01, "ωB97M-V": 11.25, "Hartree–Fock": 13.66, "MP2": 10.37, "CCSD(T)": 11.28, "ZBL": 19.86, "Kr–C": 19.06, "Molière": 24.77}, {"distance_Å": 1.6, "r²SCAN": 6.916, "LDA": 5.773, "PBE0": 7.495, "ωB97M-V": 7.699, "Hartree–Fock": 9.902, "MP2": 6.924, "CCSD(T)": 7.746, "ZBL": 14.49, "Kr–C": 13.45, "Molière": 17.16}, {"distance_Å": 1.8, "r²SCAN": 2.97, "LDA": 2.01, "PBE0": 3.409, "ωB97M-V": 3.604, "Hartree–Fock": 5.146, "MP2": 2.986, "CCSD(T)": 3.645, "ZBL": 7.983, "Kr–C": 6.799, "Molière": 8.326}, {"distance_Å": 2.0, "r²SCAN": 0.94, "LDA": 0.3, "PBE0": 1.22, "ωB97M-V": 1.432, "Hartree–Fock": 2.784, "MP2": 1.156, "CCSD(T)": 1.486, "ZBL": 4.572, "Kr–C": 3.486, "Molière": 4.091}, {"distance_Å": 2.2, "r²SCAN": -0.035, "LDA": -0.446, "PBE0": 0.193, "ωB97M-V": 0.42, "Hartree–Fock": 1.586, "MP2": 0.182, "CCSD(T)": 0.493, "ZBL": 2.703, "Kr–C": 1.807, "Molière": 2.031}, {"distance_Å": 2.4, "r²SCAN": -0.43, "LDA": -0.751, "PBE0": -0.241, "ωB97M-V": -0.006, "Hartree–Fock": 0.978, "MP2": -0.201, "CCSD(T)": 0.091, "ZBL": 1.639, "Kr–C": 0.945, "Molière": 1.016}], "closest_approach": {"about": "The turning point of a head-on collision with that energy in the centre-of-mass frame, by interpolating each method's energies.", "values": [{"energy_eV": 1, "distance_Å": {"r²SCAN": 1.991, "LDA": 1.898, "PBE0": 2.032, "ωB97M-V": 2.069, "Hartree–Fock": 2.39, "MP2": 2.024, "CCSD(T)": 2.078, "ZBL": 2.606, "Kr–C": 2.382, "Molière": 2.405}, "formulas'_errors_in_%_of_r²SCAN's_distance": {"ZBL": 30.9, "Kr–C": 19.6, "Molière": 20.8}, "of_the_methods_but_Hartree–Fock": {"spread_in_%_of_r²SCAN's_distance": 9.1, "against_ZBL": "all stop the atoms closer together"}}, {"energy_eV": 3, "distance_Å": {"r²SCAN": 1.798, "LDA": 1.73, "PBE0": 1.829, "ωB97M-V": 1.843, "Hartree–Fock": 1.975, "MP2": 1.799, "CCSD(T)": 1.847, "ZBL": 2.159, "Kr–C": 2.045, "Molière": 2.088}, "formulas'_errors_in_%_of_r²SCAN's_distance": {"ZBL": 20.1, "Kr–C": 13.8, "Molière": 16.2}, "of_the_methods_but_Hartree–Fock": {"spread_in_%_of_r²SCAN's_distance": 6.5, "against_ZBL": "all stop the atoms closer together"}}, {"energy_eV": 10, "distance_Å": {"r²SCAN": 1.509, "LDA": 1.479, "PBE0": 1.525, "ωB97M-V": 1.531, "Hartree–Fock": 1.597, "MP2": 1.509, "CCSD(T)": 1.532, "ZBL": 1.723, "Kr–C": 1.686, "Molière": 1.749}, "formulas'_errors_in_%_of_r²SCAN's_distance": {"ZBL": 14.2, "Kr–C": 11.8, "Molière": 15.9}, "of_the_methods_but_Hartree–Fock": {"spread_in_%_of_r²SCAN's_distance": 3.5, "against_ZBL": "all stop the atoms closer together"}}, {"energy_eV": 30, "distance_Å": {"r²SCAN": 1.24, "LDA": 1.227, "PBE0": 1.246, "ωB97M-V": 1.249, "Hartree–Fock": 1.275, "MP2": 1.243, "CCSD(T)": 1.25, "ZBL": 1.375, "Kr–C": 1.372, "Molière": 1.448}, "formulas'_errors_in_%_of_r²SCAN's_distance": {"ZBL": 10.9, "Kr–C": 10.7, "Molière": 16.8}, "of_the_methods_but_Hartree–Fock": {"spread_in_%_of_r²SCAN's_distance": 1.8, "against_ZBL": "all stop the atoms closer together"}}, {"energy_eV": 100, "distance_Å": {"r²SCAN": 0.967, "LDA": 0.962, "PBE0": 0.968, "ωB97M-V": 0.969, "Hartree–Fock": 0.978, "MP2": 0.967, "CCSD(T)": 0.97, "ZBL": 1.043, "Kr–C": 1.051, "Molière": 1.132}, "formulas'_errors_in_%_of_r²SCAN's_distance": {"ZBL": 7.9, "Kr–C": 8.7, "Molière": 17.1}, "of_the_methods_but_Hartree–Fock": {"spread_in_%_of_r²SCAN's_distance": 0.8, "against_ZBL": "all stop the atoms closer together"}}, {"energy_eV": 300, "distance_Å": {"r²SCAN": 0.731, "LDA": 0.729, "PBE0": 0.731, "ωB97M-V": 0.732, "Hartree–Fock": 0.732, "MP2": 0.731, "CCSD(T)": 0.732, "ZBL": 0.781, "Kr–C": 0.79, "Molière": 0.86}, "formulas'_errors_in_%_of_r²SCAN's_distance": {"ZBL": 6.9, "Kr–C": 8.0, "Molière": 17.7}, "of_the_methods_but_Hartree–Fock": {"spread_in_%_of_r²SCAN's_distance": 0.3, "against_ZBL": "all stop the atoms closer together"}}, {"energy_eV": 1000, "distance_Å": {"r²SCAN": 0.523, "LDA": 0.522, "PBE0": 0.523, "ωB97M-V": 0.523, "Hartree–Fock": 0.523, "MP2": 0.523, "CCSD(T)": 0.523, "ZBL": 0.541, "Kr–C": 0.548, "Molière": 0.589}, "formulas'_errors_in_%_of_r²SCAN's_distance": {"ZBL": 3.5, "Kr–C": 4.8, "Molière": 12.7}, "of_the_methods_but_Hartree–Fock": {"spread_in_%_of_r²SCAN's_distance": 0.2, "against_ZBL": "all stop the atoms closer together"}}, {"energy_eV": 3000, "distance_Å": {"r²SCAN": 0.3646, "LDA": 0.3641, "PBE0": 0.3645, "ωB97M-V": 0.3647, "Hartree–Fock": 0.3648, "MP2": 0.3648, "CCSD(T)": 0.3648, "ZBL": 0.3661, "Kr–C": 0.3703, "Molière": 0.3823}, "formulas'_errors_in_%_of_r²SCAN's_distance": {"ZBL": 0.4, "Kr–C": 1.5, "Molière": 4.9}, "of_the_methods_but_Hartree–Fock": {"spread_in_%_of_r²SCAN's_distance": 0.2, "against_ZBL": "all stop the atoms closer together"}}]}, "momentum_transfer_cross_section": {"about": "The classical scattering integral of 1 − cos θ over the impact area, at that energy in the centre-of-mass frame, by our own quadrature. A calculated curve counts only where it's positive, so the pair's attraction is left out. The nuclear stopping is the energy that the moving atom loses to one at rest, integrated over the impact area, and so is that area times half its loss in a head-on collision. It's for the elements' mean masses, and leaves out electronic stopping.", "values": [{"energy_eV": 100, "area_Å²": {"r²SCAN": 3.44, "LDA": 3.4, "PBE0": 3.45, "ωB97M-V": 3.46, "MP2": 3.44, "CCSD(T)": 3.47, "ZBL": 4.05, "Kr–C": 4.11, "Molière": 4.7}, "formulas'_errors_in_%_of_r²SCAN's_area": {"ZBL": 17.8, "Kr–C": 19.4, "Molière": 36.6}, "nuclear_stopping": {"V on Zn": {"energy_in_the_laboratory_eV": 178, "eV_Å²": {"r²SCAN": 301.0, "ZBL": 355.0}}, "Zn on V": {"energy_in_the_laboratory_eV": 228, "eV_Å²": {"r²SCAN": 387.0, "ZBL": 455.0}}}}, {"energy_eV": 300, "area_Å²": {"r²SCAN": 2.05, "LDA": 2.04, "PBE0": 2.05, "ωB97M-V": 2.05, "MP2": 2.05, "CCSD(T)": 2.05, "ZBL": 2.35, "Kr–C": 2.4, "Molière": 2.83}, "formulas'_errors_in_%_of_r²SCAN's_area": {"ZBL": 14.6, "Kr–C": 17.0, "Molière": 38.0}, "nuclear_stopping": {"V on Zn": {"energy_in_the_laboratory_eV": 534, "eV_Å²": {"r²SCAN": 538.0, "ZBL": 617.0}}, "Zn on V": {"energy_in_the_laboratory_eV": 685, "eV_Å²": {"r²SCAN": 691.0, "ZBL": 792.0}}}}, {"energy_eV": 1000, "area_Å²": {"r²SCAN": 1.06, "LDA": 1.06, "PBE0": 1.06, "ωB97M-V": 1.06, "MP2": 1.06, "CCSD(T)": 1.06, "ZBL": 1.18, "Kr–C": 1.21, "Molière": 1.42}, "formulas'_errors_in_%_of_r²SCAN's_area": {"ZBL": 10.6, "Kr–C": 13.4, "Molière": 33.6}, "nuclear_stopping": {"V on Zn": {"energy_in_the_laboratory_eV": 1779, "eV_Å²": {"r²SCAN": 932.0, "ZBL": 1030.0}}, "Zn on V": {"energy_in_the_laboratory_eV": 2283, "eV_Å²": {"r²SCAN": 1200.0, "ZBL": 1320.0}}}}, {"energy_eV": 3000, "area_Å²": {"r²SCAN": 0.554, "LDA": 0.552, "PBE0": 0.553, "ωB97M-V": 0.554, "MP2": 0.554, "CCSD(T)": 0.554, "ZBL": 0.566, "Kr–C": 0.581, "Molière": 0.648}, "formulas'_errors_in_%_of_r²SCAN's_area": {"ZBL": 2.3, "Kr–C": 5.0, "Molière": 17.1}, "nuclear_stopping": {"V on Zn": {"energy_in_the_laboratory_eV": 5337, "eV_Å²": {"r²SCAN": 1450.0, "ZBL": 1490.0}}, "Zn on V": {"energy_in_the_laboratory_eV": 6850, "eV_Å²": {"r²SCAN": 1870.0, "ZBL": 1910.0}}}}]}, "electronic_states": {"about": "In r²SCAN. The screening is the energy as a share of the bare nuclei's repulsion. The spin is the excess of electrons with one spin over those with the other, or 2S. Where S² is well over S(S + 1), the determinant mixes several spin states, and its spin needn't be the true ground state's. Other methods' spins are given where their lowest configuration's differs. A dipole is positive if the second atom's end is. The next configuration's energy is over the lowest's, and is given only where one that was run lies within 1 eV. It has to differ in its numbers of σ, π, δ or φ electrons, or of doubly filled orbitals.", "values": [{"distance_Å": 0.25, "screening": 0.189, "electrons": "22 σ, 24 π, 7 δ", "spin": 3, "S²": 3.76, "highest_filled_level_eV": -5.0, "dipole_D": -0.31, "starts_tried": 16}, {"distance_Å": 0.3, "screening": 0.147, "electrons": "23 σ, 24 π, 6 δ", "spin": 3, "S²": 3.76, "highest_filled_level_eV": -5.67, "dipole_D": 0.52, "next_configuration_eV": 0.87, "starts_tried": 17}, {"distance_Å": 0.35, "screening": 0.117, "electrons": "23 σ, 24 π, 6 δ", "spin": 3, "S²": 3.76, "highest_filled_level_eV": -5.49, "dipole_D": -2.05, "starts_tried": 19}, {"distance_Å": 0.4, "screening": 0.0953, "electrons": "23 σ, 24 π, 6 δ", "spin": 3, "S²": 3.76, "highest_filled_level_eV": -5.95, "dipole_D": -3.21, "starts_tried": 25}, {"distance_Å": 0.45, "screening": 0.0752, "electrons": "24 σ, 24 π, 5 δ", "spin": 1, "S²": 0.75, "highest_filled_level_eV": -5.16, "dipole_D": -3.55, "next_configuration_eV": 0.59, "starts_tried": 24}, {"distance_Å": 0.5, "screening": 0.0587, "electrons": "24 σ, 23 π, 6 δ", "spin": 3, "S²": 3.77, "highest_filled_level_eV": -3.95, "dipole_D": -3.12, "spin_in_other_methods": {"Hartree–Fock": 5}, "next_configuration_eV": 0.27, "starts_tried": 20}, {"distance_Å": 0.6, "screening": 0.0371, "electrons": "24 σ, 22 π, 7 δ", "spin": 3, "S²": 3.77, "highest_filled_level_eV": -2.49, "dipole_D": -2.75, "spin_in_other_methods": {"Hartree–Fock": 5}, "next_configuration_eV": 0.2, "starts_tried": 28}, {"distance_Å": 0.7, "screening": 0.0247, "electrons": "24 σ, 22 π, 7 δ", "spin": 3, "S²": 3.77, "highest_filled_level_eV": -3.52, "dipole_D": -3.57, "starts_tried": 26}, {"distance_Å": 0.8, "screening": 0.0173, "electrons": "24 σ, 22 π, 7 δ", "spin": 3, "S²": 3.77, "highest_filled_level_eV": -3.96, "dipole_D": -4.22, "starts_tried": 28}, {"distance_Å": 0.9, "screening": 0.0122, "electrons": "24 σ, 22 π, 7 δ", "spin": 3, "S²": 3.77, "highest_filled_level_eV": -3.86, "dipole_D": -4.71, "starts_tried": 28}, {"distance_Å": 1.0, "screening": 0.00868, "electrons": "24 σ, 22 π, 7 δ", "spin": 3, "S²": 3.76, "highest_filled_level_eV": -3.32, "dipole_D": -4.84, "spin_in_other_methods": {"Hartree–Fock": 5}, "next_configuration_eV": 0.27, "starts_tried": 22}, {"distance_Å": 1.1, "screening": 0.0061, "electrons": "25 σ, 22 π, 6 δ", "spin": 5, "S²": 8.76, "highest_filled_level_eV": -3.93, "dipole_D": -1.08, "spin_in_other_methods": {"LDA": 3}, "next_configuration_eV": 0.16, "starts_tried": 19}, {"distance_Å": 1.2, "screening": 0.0043, "electrons": "25 σ, 22 π, 6 δ", "spin": 5, "S²": 8.76, "highest_filled_level_eV": -3.89, "dipole_D": -1.17, "next_configuration_eV": 0.2, "starts_tried": 18}, {"distance_Å": 1.3, "screening": 0.00305, "electrons": "25 σ, 22 π, 6 δ", "spin": 5, "S²": 8.76, "highest_filled_level_eV": -3.85, "dipole_D": -1.52, "next_configuration_eV": 0.33, "starts_tried": 18}, {"distance_Å": 1.4, "screening": 0.00218, "electrons": "25 σ, 22 π, 6 δ", "spin": 5, "S²": 8.76, "highest_filled_level_eV": -3.8, "dipole_D": -1.94, "next_configuration_eV": 0.53, "starts_tried": 17}, {"distance_Å": 1.5, "screening": 0.00156, "electrons": "25 σ, 22 π, 6 δ", "spin": 5, "S²": 8.77, "highest_filled_level_eV": -3.75, "dipole_D": -2.2, "next_configuration_eV": 0.67, "starts_tried": 17}, {"distance_Å": 1.6, "screening": 0.00111, "electrons": "25 σ, 22 π, 6 δ", "spin": 5, "S²": 8.78, "highest_filled_level_eV": -3.48, "dipole_D": -2.17, "next_configuration_eV": 0.55, "starts_tried": 17}, {"distance_Å": 1.8, "screening": 0.000538, "electrons": "25 σ, 22 π, 6 δ", "spin": 5, "S²": 8.79, "highest_filled_level_eV": -3.2, "dipole_D": -1.51, "next_configuration_eV": 0.08, "starts_tried": 21}, {"distance_Å": 2.0, "screening": 0.000189, "electrons": "26 σ, 22 π, 5 δ", "spin": 5, "S²": 8.76, "highest_filled_level_eV": -3.79, "dipole_D": -0.8, "next_configuration_eV": 0.16, "starts_tried": 20}, {"distance_Å": 2.2, "screening": -7.66e-06, "electrons": "26 σ, 22 π, 5 δ", "spin": 5, "S²": 8.76, "highest_filled_level_eV": -3.77, "dipole_D": -0.92, "next_configuration_eV": 0.22, "starts_tried": 20}, {"distance_Å": 2.4, "screening": -0.000104, "electrons": "26 σ, 22 π, 5 δ", "spin": 5, "S²": 8.76, "highest_filled_level_eV": -3.66, "dipole_D": -0.98, "next_configuration_eV": 0.2, "starts_tried": 20}]}, "convergence_with_the_basis": [{"distance_Å": 0.35, "r²SCAN_eV": {"double_zeta": 3374.4, "triple_zeta": 3319.3, "quadruple_zeta": 3316.4}, "triple_over_quadruple_in_%": 0.1}, {"distance_Å": 0.7, "r²SCAN_eV": {"double_zeta": 358.7, "triple_zeta": 351.3, "quadruple_zeta": 350.9}, "triple_over_quadruple_in_%": 0.1}, {"distance_Å": 1.2, "r²SCAN_eV": {"double_zeta": 35.9, "triple_zeta": 35.57, "quadruple_zeta": 35.52}, "triple_over_quadruple_in_%": 0.1}, {"distance_Å": 1.8, "r²SCAN_eV": {"double_zeta": 2.943, "triple_zeta": 2.97, "quadruple_zeta": 2.972}, "triple_over_quadruple_in_%": -0.1}], "against_VASP": {"about": "How close VASP's PAW files can come. These are other runs than those above: r²SCAN without spin and with Fermi smearing of 0.3 eV, for the pair and its atoms, so that both codes treat spin and occupations alike. The values are free energies. VASP had its PBE-made files, a cubic box of 11 Å and the stated cutoff. Its error is against PySCF with all electrons, and includes those of its frozen cores, its overlapping spheres, its cutoff and its box, and that of PySCF's basis. The box's reached 3.5% in tests with Cs, at 3 eV. VASP's error is given as a percentage only where the all-electron repulsion is over 3 eV. A null is a run that didn't converge or finish, as VASP's may not where its spheres overlap far.", "values": [{"distance_Å": 0.9, "all_electrons_eV": 133.2, "VASP_eV": {"V and Zn at 400 eV": 85.73, "V_pv and Zn at 400 eV": 171.7, "V_sv_GW and Zn_sv_GW at 900 eV": 179.5}, "error_in_%": {"V and Zn at 400 eV": -35.6, "V_pv and Zn at 400 eV": 28.9, "V_sv_GW and Zn_sv_GW at 900 eV": 34.7}}, {"distance_Å": 1.0, "all_electrons_eV": 84.24, "VASP_eV": {"V and Zn at 400 eV": 54.36, "V_pv and Zn at 400 eV": 104.7, "V_sv_GW and Zn_sv_GW at 900 eV": 99.63}, "error_in_%": {"V and Zn at 400 eV": -35.5, "V_pv and Zn at 400 eV": 24.3, "V_sv_GW and Zn_sv_GW at 900 eV": 18.3}}, {"distance_Å": 1.1, "all_electrons_eV": 53.41, "VASP_eV": {"V and Zn at 400 eV": 35.39, "V_pv and Zn at 400 eV": 63.89, "V_sv_GW and Zn_sv_GW at 900 eV": 57.68}, "error_in_%": {"V and Zn at 400 eV": -33.7, "V_pv and Zn at 400 eV": 19.6, "V_sv_GW and Zn_sv_GW at 900 eV": 8.0}}, {"distance_Å": 1.2, "all_electrons_eV": 34.03, "VASP_eV": {"V and Zn at 400 eV": 23.72, "V_pv and Zn at 400 eV": 39.15, "V_sv_GW and Zn_sv_GW at 900 eV": 35.06}, "error_in_%": {"V and Zn at 400 eV": -30.3, "V_pv and Zn at 400 eV": 15.1, "V_sv_GW and Zn_sv_GW at 900 eV": 3.0}}, {"distance_Å": 1.3, "all_electrons_eV": 21.84, "VASP_eV": {"V and Zn at 400 eV": 16.26, "V_pv and Zn at 400 eV": 24.31, "V_sv_GW and Zn_sv_GW at 900 eV": 22.1}, "error_in_%": {"V and Zn at 400 eV": -25.5, "V_pv and Zn at 400 eV": 11.3, "V_sv_GW and Zn_sv_GW at 900 eV": 1.2}}, {"distance_Å": 1.4, "all_electrons_eV": 14.1, "VASP_eV": {"V and Zn at 400 eV": 11.26, "V_pv and Zn at 400 eV": 15.36, "V_sv_GW and Zn_sv_GW at 900 eV": 14.22}, "error_in_%": {"V and Zn at 400 eV": -20.2, "V_pv and Zn at 400 eV": 8.9, "V_sv_GW and Zn_sv_GW at 900 eV": 0.9}}, {"distance_Å": 1.5, "all_electrons_eV": 9.098, "VASP_eV": {"V and Zn at 400 eV": 7.74, "V_pv and Zn at 400 eV": 9.814, "V_sv_GW and Zn_sv_GW at 900 eV": 9.194}, "error_in_%": {"V and Zn at 400 eV": -14.9, "V_pv and Zn at 400 eV": 7.9, "V_sv_GW and Zn_sv_GW at 900 eV": 1.0}}, {"distance_Å": 1.6, "all_electrons_eV": 5.793, "VASP_eV": {"V and Zn at 400 eV": 5.183, "V_pv and Zn at 400 eV": 6.223, "V_sv_GW and Zn_sv_GW at 900 eV": 5.858}, "error_in_%": {"V and Zn at 400 eV": -10.5, "V_pv and Zn at 400 eV": 7.4, "V_sv_GW and Zn_sv_GW at 900 eV": 1.1}}, {"distance_Å": 1.8, "all_electrons_eV": 2.08, "VASP_eV": {"V and Zn at 400 eV": 1.988, "V_pv and Zn at 400 eV": 2.24, "V_sv_GW and Zn_sv_GW at 900 eV": 2.101}}, {"distance_Å": 2.0, "all_electrons_eV": 0.406, "VASP_eV": {"V and Zn at 400 eV": 0.391, "V_pv and Zn at 400 eV": 0.468, "V_sv_GW and Zn_sv_GW at 900 eV": 0.414}}, {"distance_Å": 2.2, "all_electrons_eV": -0.304, "VASP_eV": {"V and Zn at 400 eV": -0.313, "V_pv and Zn at 400 eV": -0.275, "V_sv_GW and Zn_sv_GW at 900 eV": -0.298}}]}, "notes_on_the_results": {"doubts": ["At 1.4 Å a coupled-cluster amplitude is over 0.25, so one determinant describes the pair poorly, and MP2 and CCSD(T) are less sure there."]}, "run_times": ["a free atom's levels in PySCF, in r²SCAN and then Hartree–Fock, to choose its frozen core, 2 runs (1 atoms): 3 to 5 s each on 16 vCPUs (AMD EPYC).", "all-electron runs of a free atom in PySCF: a search of its configurations in r²SCAN, and then LDA, PBE0, ωB97M-V, Hartree–Fock, MP2 and CCSD(T), 2 runs (1 atoms): 18 to 179 s each on 16 vCPUs (AMD EPYC).", "all-electron runs of the pair at each distance in PySCF: a search of its configurations in r²SCAN, and then LDA, PBE0, ωB97M-V, Hartree–Fock, MP2 and CCSD(T) (2 atoms): 4,277 s on 32 vCPUs (AMD EPYC).", "a search of the pair's configurations, in all-electron Hartree–Fock in PySCF (2 atoms): 2,219 s on 16 vCPUs (AMD EPYC).", "all-electron runs of a free atom in PySCF, from each high-spin filling of its s and d orbitals: r²SCAN, LDA, PBE0, ωB97M-V, Hartree–Fock, MP2 and CCSD(T) (1 atoms): 87 s on 16 vCPUs (Intel Xeon).", "all-electron r²SCAN single points without spin in PySCF, of the pair and its atoms (2 atoms): 251 s on 16 vCPUs (AMD EPYC)."]}